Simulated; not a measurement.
{"property": "core-level binding energies and their shifts (XPS)", "surface": "bare RuAl(110)", "species": "AlEt3 (triethylaluminium), adsorbed whole. Its Al is bonded to 1 Al and 2 Ru of the surface; 2 of its C are each bonded to 1 Ru of the surface; 2 of its H are each bonded to 1 Ru of the surface.", "structure_from": "r²SCAN+rVV10 in our DFT code relaxed it, after a search with a learned potential. It's the lowest structure found in which the adsorbate stays whole, and its reactions, which may lead lower, weren't searched for. In that functional it lies at -2.75 eV from the clean slab and the free adsorbate.", "series": ["Core levels after adsorption of compounds of Al on bare RuAl(110), changing the ligands", "Core levels after adsorption of AlEt3 on bare silicides and aluminides, changing the compound"], "slab": "The slab was cut from the bulk crystal, with 4 atomic layers. The lowest 2 are held at the bulk's places. Here its cell has 32 Ru, 33 Al, 6 C and 15 H in all, on 1.00 nm², which makes 1.00 of the added species per nm².", "definition": "A binding energy is the energy that takes one electron out of that atom's core shell, with the other electrons relaxed and the nuclei held, as in the main line of an X-ray photoelectron spectrum (XPS). It counts from the Fermi level. For a shift from a gas, the clean face's work function is added. A shift is this line less the other, so that a positive one is a higher binding energy. Its initial-state part is the change in the depth of the shell's Kohn–Sham level without a hole, and its final-state part is the rest, which is negative where the hole is better screened. Satellites, multiplets and vibrations are left out.", "method": "Plane-wave PAW DFT in VASP 6.6.1, in r²SCAN, RPBE and PBEsol, all on that one structure, with a cutoff of 450 eV, real-space projectors, Gaussian smearing of 0.15 eV, a Γ-centred 3×3 mesh, and the Coulomb kernel cut off across the vacuum. The PAW files are Ru, Al_GW, C and H. Each energy is the difference of two self-consistent total energies, with and without the hole (ΔSCF). The hole is spherical and has no spin, and the rest of the core is frozen. The runs have no spin. The electron goes to the Fermi level. Our own classical correction, for a charge and its mirror image with the calculated dipole, takes out the repulsion of the hole's periodic images. Charges are Bader's, from critic2, and count the hole's own. They're only a rough guide to a shift, since a hole makes its atom's basin swell, and the border between two atoms of one element moves easily. So a species' gain of Bader electrons overstates what the hole draws from the slab, most of all where its atom is bonded to the surface. A bond here is a distance within about 0.4 Å of the sum of two covalent radii.", "scale": "The calculation gives only differences, so each functional is made to match one measured line of each element, which no shift depends on: Al 2p3/2 at 72.7 eV from the Fermi level in aluminium (as given by Preobrajenski et al., 2021); C 1s at 290.84 eV in CH4 gas (as given by Wang and Chong, 2025); Ru 3d5/2 at 280 eV from the Fermi level in ruthenium (as given by the X-Ray Data Booklet).", "known_errors": "Our lab check was on faces of metals, clean and with atoms or small molecules. r²SCAN missed 19 measured shifts of the substrate's own top atoms by 0.07 eV on average, or 20% of their mean size (RPBE by 0.06 eV and PBEsol by 0.06 eV), and by 0.1 at most, and had the right sign in 15 of the 15 of 0.2 eV or more. It missed 34 binding energies by 0.20 eV on average, or 0.05% (RPBE by 0.26 eV and PBEsol by 0.27 eV), and by 0.7 at most. In a change of those from one species or surface to another it missed by 0.29 eV, or 23% of the changes' mean size. That met our own marks. It had no case like this one, with such a species on this sort of substrate, so these values' errors may be larger. The scale of Al and Ru is set in a metallic crystal, and carries over to other materials less well. On such scales r²SCAN's binding energies of gases were off from measurements by -0.1 to +0.1 eV for Sn, -1.2 to -0.3 eV for Ti, -1.1 to -0.3 eV for Cr, +0.3 to +0.4 eV for Fe and +0.2 to +0.9 eV for Co (at most 0.3%), and no other element was tested. A distance between such a line and another element's has that error too, and shifts between like compounds should be surer. On the molecules by which we chose the PAW files, r²SCAN's shifts differed on average from those of all-electron PySCF, whose whole core relaxes, by 0.15 eV for Al (6%; 6 molecules; 0.09 eV in the final-state part alone), 0.05 eV for C (1%; 10 molecules; 0.03 eV in the final-state part alone) and 0.34 eV for Ru (5%; 3 molecules; 0.07 eV in the final-state part alone). In tests on Al, Cu or Ru, a line moved by 0.02 eV on average and 0.07 at most with the holes twice as far apart, at the same coverage (6 holes, in PBEsol); by 0.01 eV on average and 0.02 at most with a finer k-mesh (6 holes, in PBEsol); by 0.04 eV on average and 0.14 at most with a cutoff of 600 eV and exact projectors (6 holes, in r²SCAN). At the top of a tall species the holes' distance moved one by 0.11 eV. No thicker slab of a metal was tested. No shift of a surface species from a free molecule was checked against measurements, and such a one also has the error of the face's vacuum level. The lines are for this coverage, and include the field of the species in the other cells. In three PBEsol tests outside metals, a quarter of the coverage moved a line by 0.14 to 0.37 eV, or 14 to 27% of the species' change to the vacuum level. A line also depends on its structure: bonds 0.02 Å shorter moved one molecule's Hf 4f by 0.22 eV.", "substrate": {"about": "Its own lines are of a hole in a supercell of 128 atoms of the bulk crystal, at the slab's calculated lattice. The scales' crystals have lattices of their own, so even a pure metal's line can differ a little from the one that sets its scale.", "binding_energy_eV": {"Ru 3d5/2": {"r²SCAN": 278.67, "RPBE": 278.71, "PBEsol": 278.68}, "Al 2p3/2": {"r²SCAN": 71.62, "RPBE": 71.71, "PBEsol": 71.67}}, "clean_face's_work_function_eV": {"r²SCAN": 4.75, "RPBE": 4.58, "PBEsol": 4.8}, "work_function_with_the_species_in_r²SCAN_eV": 4.02}, "lines": [{"line": "Al 2p3/2", "atom": "Al1", "which_is": "Al in AlEt3, bonded to 3 C, and to 2 Ru and Al of the surface", "atoms_like_it_with_itself": 1, "bond_lengths_ang": {"C": [2.0, 2.01, 2.2], "surface Ru": [2.5, 2.67], "surface Al": [2.69]}, "height_over_the_clean_face's_outermost_heavy_atom_ang": 2.1, "binding_energy_eV": {"r²SCAN": 72.26, "RPBE": 72.31, "PBEsol": 72.26}, "shifts": [{"from": "the substrate's own line", "eV": {"r²SCAN": 0.64, "RPBE": 0.61, "PBEsol": 0.59}, "initial-state_part_in_r²SCAN_eV": 0.25, "final-state_part_in_r²SCAN_eV": 0.39}, {"from": "free AlEt3's Al bonded to 3 C", "eV": {"r²SCAN": -1.9, "RPBE": -1.95, "PBEsol": -1.82}, "initial-state_part_in_r²SCAN_eV": 0.78, "final-state_part_in_r²SCAN_eV": -2.68}], "in_r²SCAN": {"bader_charge_without_and_with_the_hole_e": [2.15, 1.46], "species'_gain_of_bader_electrons_with_the_hole": 1.34, "correction_for_the_hole's_images_already_included_eV": -0.02}}, {"line": "C 1s", "atom": "C2", "which_is": "C in AlEt3, bonded to 2 H, C and Al, and to Ru of the surface", "atoms_like_it_with_itself": 1, "bond_lengths_ang": {"H": [1.1, 1.14], "C": [1.53], "Al": [2.01], "surface Ru": [2.52]}, "height_over_the_clean_face's_outermost_heavy_atom_ang": 2.7, "binding_energy_eV": {"r²SCAN": 283.38, "RPBE": 283.46, "PBEsol": 283.55}, "shifts": [{"from": "free AlEt3's C bonded to 2 H, C and Al", "eV": {"r²SCAN": -1.24, "RPBE": -1.29, "PBEsol": -1.13}, "initial-state_part_in_r²SCAN_eV": 1.31, "final-state_part_in_r²SCAN_eV": -2.55}], "in_r²SCAN": {"bader_charge_without_and_with_the_hole_e": [-0.64, -1.29], "species'_gain_of_bader_electrons_with_the_hole": 0.58, "correction_for_the_hole's_images_already_included_eV": -0.04}}, {"line": "C 1s", "atom": "C3", "which_is": "C in AlEt3, bonded to 2 H, C and Al, and to Ru of the surface", "atoms_like_it_with_itself": 1, "bond_lengths_ang": {"H": [1.09, 1.12], "C": [1.53], "Al": [2.2], "surface Ru": [2.32]}, "height_over_the_clean_face's_outermost_heavy_atom_ang": 2.4, "binding_energy_eV": {"r²SCAN": 284.06, "RPBE": 284.11, "PBEsol": 284.2}, "shifts": [{"from": "free AlEt3's C bonded to 2 H, C and Al", "eV": {"r²SCAN": -0.56, "RPBE": -0.64, "PBEsol": -0.48}, "initial-state_part_in_r²SCAN_eV": 2.12, "final-state_part_in_r²SCAN_eV": -2.68}], "in_r²SCAN": {"bader_charge_without_and_with_the_hole_e": [-0.42, -1.18], "species'_gain_of_bader_electrons_with_the_hole": 0.63, "correction_for_the_hole's_images_already_included_eV": -0.02}}, {"line": "C 1s", "atom": "C4", "which_is": "C in AlEt3, bonded to 2 H, C and Al", "atoms_like_it_with_itself": 1, "bond_lengths_ang": {"H": [1.1, 1.1], "C": [1.52], "Al": [2.0]}, "height_over_the_clean_face's_outermost_heavy_atom_ang": 3.3, "binding_energy_eV": {"r²SCAN": 283.4, "RPBE": 283.47, "PBEsol": 283.54}, "shifts": [{"from": "free AlEt3's C bonded to 2 H, C and Al", "eV": {"r²SCAN": -1.21, "RPBE": -1.28, "PBEsol": -1.14}, "initial-state_part_in_r²SCAN_eV": 0.78, "final-state_part_in_r²SCAN_eV": -1.99}], "in_r²SCAN": {"bader_charge_without_and_with_the_hole_e": [-0.62, -1.3], "species'_gain_of_bader_electrons_with_the_hole": 0.57, "correction_for_the_hole's_images_already_included_eV": -0.08}}, {"line": "C 1s", "atom": "C5", "which_is": "C in AlEt3, bonded to 3 H and C", "atoms_like_it_with_itself": 3, "bond_lengths_ang": {"H": [1.09, 1.09, 1.13], "C": [1.52]}, "height_over_the_clean_face's_outermost_heavy_atom_ang": 2.9, "binding_energy_eV": {"r²SCAN": 284.11, "RPBE": 284.13, "PBEsol": 284.12}, "shifts": [{"from": "free AlEt3's C bonded to 3 H and C", "eV": {"r²SCAN": -1.49, "RPBE": -1.59, "PBEsol": -1.45}, "initial-state_part_in_r²SCAN_eV": 1.19, "final-state_part_in_r²SCAN_eV": -2.68}], "in_r²SCAN": {"bader_charge_without_and_with_the_hole_e": [0.02, -1.09], "species'_gain_of_bader_electrons_with_the_hole": 0.49, "range_of_the_like_atoms'_initial-state_shifts_from_this_one_eV": [-0.22, 0.29], "correction_for_the_hole's_images_already_included_eV": -0.04}}, {"line": "Ru 3d5/2", "atom": "Ru6", "which_is": "surface Ru bonded to H, 6 Al and 4 Ru, and to C and Al of the species", "atoms_like_it_with_itself": 1, "bond_lengths_ang": {"H": [2.02], "Al": [2.56, 2.6, 2.6, 2.61, 2.69, 2.69], "Ru": [2.93, 3.08, 3.1, 3.13], "species C": [2.52], "species Al": [2.67]}, "height_over_the_clean_face's_outermost_heavy_atom_ang": 0.2, "binding_energy_eV": {"r²SCAN": 278.84, "RPBE": 278.86, "PBEsol": 278.85}, "shifts": [{"from": "the substrate's own line", "eV": {"r²SCAN": 0.17, "RPBE": 0.15, "PBEsol": 0.17}, "initial-state_part_in_r²SCAN_eV": 0.26, "final-state_part_in_r²SCAN_eV": -0.09}], "in_r²SCAN": {"bader_charge_without_and_with_the_hole_e": [-1.67, -1.47], "correction_for_the_hole's_images_already_included_eV": 0.0}}, {"line": "Al 2p3/2", "atom": "Al7", "which_is": "surface Al bonded to 6 Ru and 4 Al, and to Al of the species", "atoms_like_it_with_itself": 1, "bond_lengths_ang": {"Ru": [2.49, 2.5, 2.59, 2.6, 2.6, 2.62], "Al": [2.83, 2.9, 2.96, 3.0], "species Al": [2.69]}, "height_over_the_clean_face's_outermost_heavy_atom_ang": -0.1, "binding_energy_eV": {"r²SCAN": 71.73, "RPBE": 71.83, "PBEsol": 71.83}, "shifts": [{"from": "the substrate's own line", "eV": {"r²SCAN": 0.11, "RPBE": 0.13, "PBEsol": 0.16}, "initial-state_part_in_r²SCAN_eV": 0.27, "final-state_part_in_r²SCAN_eV": -0.16}], "in_r²SCAN": {"bader_charge_without_and_with_the_hole_e": [1.78, 0.17], "correction_for_the_hole's_images_already_included_eV": 0.0}}, {"line": "Ru 3d5/2", "atom": "Ru8", "which_is": "surface Ru bonded to H, 6 Al and 4 Ru", "atoms_like_it_with_itself": 1, "bond_lengths_ang": {"H": [2.02], "Al": [2.55, 2.57, 2.59, 2.59, 2.59, 2.61], "Ru": [2.96, 3.0, 3.04, 3.04]}, "height_over_the_clean_face's_outermost_heavy_atom_ang": 0.0, "binding_energy_eV": {"r²SCAN": 278.64, "RPBE": 278.67, "PBEsol": 278.66}, "shifts": [{"from": "the substrate's own line", "eV": {"r²SCAN": -0.02, "RPBE": -0.04, "PBEsol": -0.02}, "initial-state_part_in_r²SCAN_eV": 0.08, "final-state_part_in_r²SCAN_eV": -0.1}], "in_r²SCAN": {"bader_charge_without_and_with_the_hole_e": [-1.72, -1.55], "correction_for_the_hole's_images_already_included_eV": 0.0}}, {"line": "Ru 3d5/2", "atom": "Ru9", "which_is": "surface Ru bonded to 6 Al and 4 Ru, and to C and Al of the species", "atoms_like_it_with_itself": 1, "bond_lengths_ang": {"Al": [2.57, 2.58, 2.58, 2.62, 2.66, 2.7], "Ru": [2.9, 3.08, 3.08, 3.09], "species C": [2.32], "species Al": [2.5]}, "height_over_the_clean_face's_outermost_heavy_atom_ang": 0.2, "binding_energy_eV": {"r²SCAN": 278.93, "RPBE": 278.95, "PBEsol": 278.91}, "shifts": [{"from": "the substrate's own line", "eV": {"r²SCAN": 0.26, "RPBE": 0.24, "PBEsol": 0.23}, "initial-state_part_in_r²SCAN_eV": 0.24, "final-state_part_in_r²SCAN_eV": 0.02}], "in_r²SCAN": {"bader_charge_without_and_with_the_hole_e": [-1.92, -1.68], "correction_for_the_hole's_images_already_included_eV": 0.0}}], "agreement_of_the_functionals": {"shifts_whose_sign_they_agree_on": 9, "shifts_whose_sign_they_disagree_on": 0, "other_shifts_within_0.1_eV_of_zero_in_one_or_more": 1, "their_mean_span": "0.09 eV, or 12% of the shifts' mean size"}, "clean_face's_top_atoms'_binding_energies_in_r²SCAN_eV": ["Ru bonded to 6 Al and 4 Ru, 0.0 Å deep: 278.53", "Al bonded to 6 Ru and 4 Al, 0.0 Å deep: 71.71", "Al bonded to 8 Ru and 6 Al, 2.1 Å deep: 71.68", "Ru bonded to 8 Al and 6 Ru, 2.1 Å deep: 278.81"], "structure": {"about": "In Å, with z along the outward normal. The atoms with lines are numbered, and the rest of the species and the slab's nearest atoms follow.", "cell_ang": [[11.907, 0.0, 0.0], [-5.954, 8.42, 0.0], [0.0, 0.0, 21.0]], "atoms": ["Al1 0.00 0.00 0.00", "C2 1.64 1.03 0.54", "C3 -1.85 1.17 0.23", "C4 -0.21 -1.61 1.17", "C5 -1.12 -2.77 0.80", "Ru6 1.71 0.63 -1.95", "Al7 0.16 -1.44 -2.26", "Ru8 -1.29 -3.58 -2.10", "Ru9 -1.37 0.66 -1.98", "C -3.20 0.60 0.67", "H -3.53 1.01 1.64", "H -4.02 0.89 -0.03", "H -3.19 -0.48 0.75", "H -1.19 1.06 1.13", "H -1.91 2.26 0.21", "H -0.77 -3.23 -0.18", "H -1.08 -3.61 1.50", "H -2.17 -2.49 0.69", "H -0.50 -1.24 2.16", "H 0.82 -1.99 1.30", "C 1.38 2.38 1.21", "H 0.79 3.05 0.57", "H 0.82 2.26 2.14", "H 2.31 2.92 1.45", "H 2.12 0.33 1.24", "H 2.51 1.18 -0.18", "Ru -4.27 0.66 -2.09", "Ru -1.32 -1.43 -4.26", "Ru 1.67 -1.45 -4.25", "Al -2.81 -5.62 -2.18", "Al 3.16 -1.47 -2.15", "Al 0.19 -5.68 -2.14", "Al -2.79 -1.47 -2.20", "Al -2.80 2.80 -2.21", "Al 0.18 2.71 -2.19", "Al 0.16 -3.56 -4.25", "Ru 1.67 -3.56 -2.18", "Al -2.79 -3.56 -4.24", "Al -2.81 0.65 -4.21", "Al 3.12 0.66 -4.23", "Al 0.19 0.65 -4.17", "Ru 4.62 0.66 -2.19", "Ru -1.31 -5.67 -4.24", "Ru -4.33 -3.54 -2.17", "Ru -1.31 2.74 -4.25", "Ru 1.66 2.76 -4.24", "Ru 4.67 -3.55 -2.16", "Al 6.13 -1.41 -2.15"]}, "run_times": ["the ground state of a slab in VASP, in PBEsol and then RPBE and then r²SCAN (86 atoms): 736 s on 16 vCPUs (AMD EPYC).", "a core hole of a slab in VASP, in PBEsol and then RPBE and then r²SCAN, 9 runs (86 atoms): 681 to 1,601 s each on 16 vCPUs (AMD EPYC, Intel Xeon)."]}